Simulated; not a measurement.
{"formula": "Hf5Si3", "space_group": "P6_3/mcm", "property": "electric field gradients and quadrupole couplings", "method": {"name": "r²SCAN", "program": "dft", "known_error": "In our tests on 74 crystals, 83 quadrupole couplings of various elements lay typically 10% from the measured ones, and within 25% four times in five, though small ones can be far off."}, "notes": ["The gradients are for atoms at rest. Vzz is the tensor's principal value of largest size. A coupling is the size of eQVzz/h, for the isotope's tabulated quadrupole moment Q (Stone, IAEA, INDC(NDS)-0833, 2021). A site's number counts its element's sites in the structure's order.", "Spin–orbit coupling is left out, which can move the gradients at and beside Hf. In our tests it moved some heavy elements' by next to nothing, and Bi's in Bi₂Se₃ by over half."], "caution": "Some of these results are doubtful; see the notes after them.", "structure": {"cell": {"a": 7.86, "c": 5.485}, "sites": [["Hf", "4d", "1/3", "2/3", 0], ["Hf", "6g", 0.2529, 0, 0.25], ["Si", "6g", 0.6094, 0, 0.25]], "relaxed_in": "r²SCAN", "starting_structure": "a calculated one from the Materials Project"}, "values": {"sites": {"Hf1": {"Vzz_1e21_V_per_m2": 6.06, "asymmetry": 0.0, "Vzz_axis": "along c (towards a neighbouring Hf)", "isotope": "177Hf", "quadrupole_coupling_size_MHz": 494, "highest_NQR_line_MHz": 106}, "Hf2": {"Vzz_1e21_V_per_m2": -17.4, "asymmetry": 0.15, "Vzz_axis": "at right angles to c (towards a neighbouring Si)", "isotope": "177Hf", "quadrupole_coupling_size_MHz": 1418, "highest_NQR_line_MHz": 303}, "Si": {"Vzz_1e21_V_per_m2": 2.98, "asymmetry": 0.59}}}, "ground_state": {"method": "r²SCAN", "program": "dft", "energy_above_hull_meV_per_atom": 38, "magnetic_order": "none"}, "notes_on_the_results": {"notes": ["At Si, a coarser mesh of k-points may change the gradient by up to a quarter, or by 0.04 × 10²¹ V/m² where it is small."]}, "run_times": {"this_property": ["r²SCAN single point with electric field gradients (16 atoms, 768 k-points): 14 s on 16 vCPUs (AMD EPYC).", "r²SCAN single point with electric field gradients (16 atoms, 441 k-points): 35 s on 4 vCPUs (AMD EPYC).", "Together these used 6.1 vCPU-minutes."]}}